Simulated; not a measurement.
{"formula": "Sr3SbO6", "space_group": "R-3", "property": "magnetic ground state among collinear orders", "method": {"name": "r²SCAN", "program": "dft", "known_error": "On oxides and halides that come out as metals without a U in our tests, it told rightly whether a magnet has a net moment or is an antiferromagnet in 25 of 44, and gave moments to 32 of 38 that have no magnetic order. Its competing phases and elements may have used any of our builds. Put on one zero, their energies agreed within 0.13 meV per atom in nine of ten, but about one magnetic run in fifty ended in another state."}, "notes": ["The moments are spins alone, and a site's is that within a sphere whose radius is about 0.4 of its atom's shortest bond.", "The values with spin–orbit coupling rest on a further run, with no atom moved and the spins started along c. All the others leave it out.", "r²SCAN can give a metal moments that are too large, or that the real one lacks, and can choose the wrong order."], "caution": "Some of these results are doubtful; see the notes after them.", "structure": {"cell": {"a": 6.107, "c": 14.36}, "sites": [["Sr", "3a", 0, 0, 0], ["Sr", "6c", 0, 0, 0.2654], ["Sb", "3b", 0, 0, 0.5], ["O", "18f", 0.0474, 0.284, 0.5808]], "relaxed_in": "r²SCAN", "starting_structure": "a calculated one from the Alexandria database"}, "values": {"magnetic_order": "ferromagnetic", "kind_of_order_is_decided_in_this_method": false, "net_moment_μB_per_formula_unit": 1.0, "magnetisation_T": 0.075, "site_moments_μB": {"O": 0.16}, "spin_polarisation_at_fermi_level_percent": -100, "whole_band_gap_of_the_insulating_spin_eV": 4.77, "with_spin_orbit": {"sizes_of_spin_moments_μB": {"O": 0.16}, "net_spin_moment_μB_per_formula_unit": 1.0}, "without_it_on_the_same_k_points": {"sizes_of_spin_moments_μB": {"O": 0.16}, "net_spin_moment_μB_per_formula_unit": 1.0}, "list_of_orders": [{"order": "parallel spins", "energy_meV_per_magnetic_atom": 0}, {"order": "no moments", "energy_meV_per_magnetic_atom": 13.1}]}, "ground_state": {"method": "r²SCAN", "program": "dft", "energy_above_hull_meV_per_atom": 82}, "notes_on_the_results": {"notes": ["By their coarse meshes of k-points, the list's energies can be several meV off.", "The polarisation is averaged over about 0.1 eV, and is negative since it favours the minority spin.", "The magnetic order is undecided, since a rougher run with opposed spins, which are slight within the atomic spheres, ended near or below parallel spins and wasn't followed up. The values are for the lowest of the other states.", "No state is clearly lower than this one, of those found from 12 collinear starts. The list's distances and energies, per O, are from rougher runs with fewer k-points, on the structure relaxed from parallel spins. With the full k-points, and relaxed only where that promised a gain, the best other state lies 13.1 meV per O higher. One rougher run, whose opposed spins are slight within the atomic spheres, ended 3.0 meV per O above parallel spins, and isn't counted among the other states. So parallel spins may lead by less or not at all.", "It is a half-metal, with its gap in the majority spin. The crystal's carriers and moments are those of holes in its anions' p bands. A functional without exact exchange spreads such holes too far, and so can a hybrid on the same symmetric structure. A real crystal would probably trap them, on single anions or in bonds between two, and not be a magnetic metal."]}}